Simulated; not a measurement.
{"formula": "SrPb2Br6·5H2O", "space_group": "C2/c", "property": "band gap", "method": {"name": "HSE06, without phonons or spin–orbit coupling, but for the values that name the coupling", "program": "dft", "known_error": "In our tests on 56 compounds of Tl, Pb or Bi, HSE06 without spin–orbit coupling missed the measured gap by 0.5 eV on average, and was usually too wide."}, "notes": ["HSE06's band edges were sought on its k-mesh, at points where the ground state's bands lie at or near their edges, and where its own levels pointed to a narrower gap. So a place that symmetry doesn't fix is usually taken from those bands, and is only rough.", "The change that spin–orbit coupling makes to the gap is from HSE06 made self-consistent with it.", "If this is a halide perovskite, its gap with the coupling is far too narrow: in our tests by 0.5 eV with germanium, and in static cubic cells by 1.1 to 2.1 with tin and 1.5 with lead.", "Coordinates of k are in the reciprocal axes of the conventional cell."], "structure": {"cell": {"a": 15.309, "b": 12.35, "c": 9.315, "beta": 114.67}, "sites": [["Sr", "4e", 0, 0.0128, 0.25], ["Pb", "8f", 0.1425, 0.4127, 0.9718], ["O", "4e", 0, 0.2169, 0.25], ["O", "8f", 0.0705, 0.0891, 0.5597], ["O", "8f", 0.1743, 0.076, 0.3112], ["H", "8f", 0.0548, 0.2644, 0.2731], ["H", "8f", 0.0524, 0.1652, 0.5491], ["H", "8f", 0.1405, 0.0915, 0.6128], ["H", "8f", 0.1796, 0.1123, 0.2222], ["H", "8f", 0.2095, 0.1215, 0.402], ["Br", "8f", 0.0668, 0.3712, 0.6077], ["Br", "8f", 0.1469, 0.1657, 0.9664], ["Br", "8f", 0.1935, 0.3688, 0.3166]], "relaxed_in": "r²SCAN", "starting_structure": "a calculated one from the Materials Project"}, "values": {"band_gap_eV": 4.51, "gap_type": "indirect", "valence_top_at": "near k = (0.9, 0.11, −0.38)", "conduction_bottom_at": "zone-boundary point k = (0.5, 0.5, 0)", "least_direct_gap_eV": 4.59, "least_direct_gap_at": "zone-boundary point k = (0.5, 0.5, 0)", "band_gap_with_spin_orbit_eV": 3.74, "least_direct_gap_with_spin_orbit_eV": 3.83}, "ground_state": {"method": "r²SCAN", "program": "dft", "energy_above_hull_meV_per_atom": 0, "band_gap_eV": 4.03, "band_gap_with_spin_orbit_eV": 3.24, "magnetic_order": "none"}, "run_times": {"this_property": ["HSE06 single point with band energies, 2 runs (48 atoms, 9 k-points): 30 s (bands at 4 k-points) and 51 s (bands at 6 k-points) on 32 vCPUs (AMD EPYC).", "HSE06+SOC single point with band energies (48 atoms, 9 k-points, bands at 4 k-points): 12 min on 8 vCPUs (AMD EPYC).", "Together these used 2.3 vCPU-hours."]}}